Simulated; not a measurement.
{"formula": "BaMo2H8", "space_group": "Cm", "property": "electric field gradients and quadrupole couplings", "method": {"name": "r²SCAN", "program": "dft", "known_error": "In our tests on 74 crystals, 83 quadrupole couplings of various elements lay typically 10% from the measured ones, and within 25% four times in five, though small ones can be far off."}, "notes": ["The gradients are for atoms at rest. Vzz is the tensor's principal value of largest size. A coupling is the size of eQVzz/h, for the isotope's tabulated quadrupole moment Q (Stone, IAEA, INDC(NDS)-0833, 2021). A site's number counts its element's sites in the structure's order.", "Our tests had no ²H."], "caution": "Some of these results are doubtful; see the notes after them.", "structure": {"cell": {"a": 4.481, "b": 9.126, "c": 5.451, "beta": 91.25}, "sites": [["Ba", "2a", 0, 0, 0], ["Mo", "4b", 0.0095, 0.3177, 0.4981], ["H", "2a", 0.5047, 0, 0.6508], ["H", "2a", 0.5086, 0, 0.3024], ["H", "4b", 0.2456, 0.2358, 0.2514], ["H", "4b", 0.4389, 0.3723, 0.5586], ["H", "4b", 0.4793, 0.1692, 0.8186]], "relaxed_in": "r²SCAN", "starting_structure": "a calculated one from the Alexandria database"}, "values": {"sites": {"Ba": {"Vzz_1e21_V_per_m2": 3.48, "asymmetry": 0.8, "Vzz_axis": "at 89° to the line to its nearest atom, an H", "isotope": "137Ba", "quadrupole_coupling_size_MHz": 19.9, "highest_NQR_line_MHz": 10.9}, "Mo": {"Vzz_1e21_V_per_m2": 11.2, "asymmetry": 0.79, "isotope": "95Mo", "quadrupole_coupling_size_MHz": 5.95, "highest_NQR_line_MHz": 1.63}, "H1": {"Vzz_1e21_V_per_m2": 0.56, "asymmetry": 0.33, "isotope": "2H", "quadrupole_coupling_size_MHz": 0.038, "highest_NQR_line_MHz": 0.032}, "H2": {"Vzz_1e21_V_per_m2": -0.24, "asymmetry": 0.08, "isotope": "2H", "quadrupole_coupling_size_MHz": 0.017, "highest_NQR_line_MHz": 0.013}, "H3": {"Vzz_1e21_V_per_m2": -0.61, "asymmetry": 0.49, "isotope": "2H", "quadrupole_coupling_size_MHz": 0.042, "highest_NQR_line_MHz": 0.037}, "H4": {"Vzz_1e21_V_per_m2": 0.71, "asymmetry": 0.53, "isotope": "2H", "quadrupole_coupling_size_MHz": 0.049, "highest_NQR_line_MHz": 0.043}, "H5": {"Vzz_1e21_V_per_m2": 0.85, "asymmetry": 0.2, "isotope": "2H", "quadrupole_coupling_size_MHz": 0.059, "highest_NQR_line_MHz": 0.047}}}, "ground_state": {"method": "r²SCAN", "program": "dft", "energy_above_hull_meV_per_atom": 21, "magnetic_order": "none"}, "notes_on_the_results": {"notes": ["At Mo, H1, H2, H3, H4 and H5, a coarser mesh of k-points may change the gradient by up to a quarter, or by 0.04 × 10²¹ V/m² where it is small.", "Where the asymmetry is near 1, Vzz's sign and axis say little.", "The remaining notes are on the crystal's structure and ground state.", "The ground state's bands, in r²SCAN, touch or overlap only slightly, and that functional can close a real gap."]}, "run_times": {"this_property": ["r²SCAN single point with electric field gradients, 2 runs (11 atoms): 14 s (1,728 k-points) and 18 s (864 k-points) on 16 vCPUs (Intel Xeon)."]}}